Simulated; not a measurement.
{"formula": "Na2CaPd2O6", "space_group": "C2/m", "property": "Bader charges", "method": {"name": "r²SCAN, with Bader's analysis of the density", "program": "our DFT code", "known_error": "In our tests on over 100 crystals, our DFT code's and VASP's mean charges of an element differed by 0.01 e in the median, and by about 0.3 e at most, in perchlorates, where our DFT code's match a calculation with all the electrons."}, "notes": ["A Bader charge is not an oxidation state: in a salt it's usually smaller, and in an alloy it also counts how the atoms share the space.", "Our own script averages the atoms' charges, and gives any maximum of the density on a bond between two like atoms of a non-metal or metalloid to those atoms.", "The remaining notes are on the crystal's structure and ground state.", "In our tests on compounds of Rh, Ir, Pd, Pt or Au with oxygen or a halogen, the gap in r²SCAN was typically 30 to 50% narrower than HSE06's, which may itself be too wide."], "structure": {"cell": {"a": 5.306, "b": 9.489, "c": 5.808, "beta": 108.82}, "sites": [["Na", "4g", 0, 0.1638, 0], ["Ca", "2c", 0, 0, 0.5], ["Pd", "4h", 0, 0.3353, 0.5], ["O", "4i", 0.2933, 0, 0.2944], ["O", "8j", 0.2467, 0.1862, 0.7003]], "relaxed_in": "r²SCAN", "starting_structure": "a calculated one from the Alexandria database"}, "values": {"mean_charges_e": {"Na": 0.88, "Ca": 1.54, "Pd": 1.4, "O": -1.02}, "mean_basin_volumes_Å3": {"Na": 8.4, "Ca": 10.8, "Pd": 11.5, "O": 14.6}}, "ground_state": {"method": "r²SCAN", "program": "our DFT code", "energy_above_hull_meV_per_atom": 44, "magnetic_order": "none"}, "run_times": {"this_property": ["Our DFT code, r²SCAN single point with Bader charges (11 atoms, 294 k-points): 31 s on 4 vCPUs (Intel Xeon)."]}}